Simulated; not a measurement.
{"formula": "Sb2Te5", "space_group": "C2/m", "property": "band gap", "method": {"name": "HSE06, without phonons or spin–orbit coupling, but for the values that name the coupling", "program": "dft"}, "notes": ["HSE06's band edges were sought on its k-mesh, at points where the ground state's bands lie at or near their edges, and where its own levels pointed to a narrower gap. So a place that symmetry doesn't fix is usually taken from those bands, and is only rough.", "The change that spin–orbit coupling makes to the gap is from HSE06 made self-consistent with it.", "In our tests on 16 gaps under 4 eV, HSE06 with the coupling was 0.2 eV narrower than measured on average, and it can be 1 eV narrower in an ionic crystal.", "Coordinates of k are in the reciprocal axes of the conventional cell."], "structure": {"cell": {"a": 15.301, "b": 4.145, "c": 9.238, "beta": 110.61}, "sites": [["Sb", "4i", 0.3756, 0, 0.6731], ["Te", "2a", 0, 0, 0], ["Te", "4i", 0.1339, 0, 0.5429], ["Te", "4i", 0.4239, 0, 0.1633]], "relaxed_in": "r²SCAN+rVV10", "starting_structure": "a calculated one from the Open Quantum Materials Database"}, "values": {"band_gap_eV": 0.64, "gap_type": "indirect", "valence_top_at": "near k = (0.2, 0.01, −0.39)", "conduction_bottom_at": "near k = (0.33, 0, 0.33)", "least_direct_gap_eV": 0.73, "least_direct_gap_at": "near k = (0.14, 0, 0.38)", "band_gap_with_spin_orbit_eV": 0.48, "least_direct_gap_with_spin_orbit_eV": 0.59}, "ground_state": {"method": "r²SCAN+rVV10", "program": "dft", "energy_above_hull_meV_per_atom": 109, "band_gap_eV": 0.41, "band_gap_with_spin_orbit_eV": 0.29, "magnetic_order": "none"}, "notes_on_the_results": {"notes": ["At their nearest, the two edges' k-points lie 0.19 Å⁻¹ apart.", "The coupling changes the ground state's gap, and its direct gaps on average, by so little that the bands are taken not to be inverted by it."], "on_the_method": {"known_error": "In our tests on 27 semiconductors to which it gave under 1 eV, HSE06 missed the measured gap by 0.2 eV on average."}}, "run_times": {"this_property": ["HSE06 single point with band energies, 3 runs (7 atoms): from 24 s (36 k-points, bands at 7 k-points) to 39 s (60 k-points, bands at 7 k-points) on 16 vCPUs (AMD EPYC), summing to 91 s.", "HSE06+SOC single point with band energies, 3 runs (7 atoms, 36 k-points): from 2.0 min (bands at 11 k-points) to 2.2 min (bands at 3 k-points) on 32 vCPUs (AMD EPYC), summing to 6.3 min.", "Together these used 3.8 vCPU-hours."]}}